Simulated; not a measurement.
{"formula": "Nb2Te2S", "space_group": "P2_1/m", "property": "relaxed structure and formation energy", "method": {"name": "r²SCAN", "program": "dft", "known_error": "On compounds other than oxides and halides in our tests, it missed measured formation enthalpies by 0.06 eV per atom and volumes by 1.6% on average. Its competing phases and elements may have used any of our builds. Put on one zero, their energies agreed within 0.13 meV per atom in nine of ten, but about one magnetic run in fifty ended in another state."}, "notes": ["A learned potential took the relaxation's first steps, and DFT finished it. No distortion of lower symmetry was looked for, except any that an order of spins or orbitals brings, so the crystal may be unstable against one.", "The values with spin–orbit coupling rest on a further run, with no atom moved. All the others leave it out.", "The hull is built from a list of measured and predicted phases of these elements, in the same method. Most of those were relaxed by a learned potential and then loosely by DFT, which in a few left the potential's cell as it was.", "In our tests the cohesive energies of 22 transition metals missed by 0.4 eV per atom on average, and a compound carries its elements' errors in proportion.", "The states at the Fermi level are averaged over about 0.1 eV.", "A label such as Nb1 counts that element's sites, in the structure's order.", "The formation energy is relative to bcc Nb, trigonal Te and orthorhombic S₈.", "Our list of phases has no other structure of this formula, so none was compared."], "values": {"formation_energy_eV_per_atom": -0.782, "energy_above_hull_meV_per_atom": 37, "cohesive_energy_eV_per_atom": 4.85, "band_gap_eV": 0.0, "states_at_fermi_level_per_eV_per_atom": 0.37, "unenhanced_sommerfeld_coefficient_mJ_per_K2_per_mol_of_atoms": 0.88, "density_g_per_cm3": 6.8, "volume_Å3_per_atom": 23.1, "magnetic_order": "none", "formation_energy_with_spin_orbit_eV_per_atom": -0.778, "band_gap_with_spin_orbit_eV": 0.0, "states_at_fermi_level_with_spin_orbit_per_eV_per_atom": 0.37, "dimensions_of_bonding": 3, "is_polar": false, "nearest_neighbours_Å": {"Nb–S": 2.42, "Nb–Te": 2.76}, "neighbours": {"Nb1": "3 S (1 at 2.42 and 2 at 2.43 Å), 3 Te at 2.95 Å and 2 Nb at 3.00 Å [NbS₃Te₃ octahedron, angles 75 to 104°]", "Nb2": "6 Te (3 at 2.76, 2 at 2.95 and 1 at 3.10 Å) and 2 Nb at 2.99 Å [NbTe₆ octahedron, uneven bonds, angles 74 to 114°]", "Te1": "4 Nb (3 at 2.76 and 1 at 2.95 Å)", "Te2": "5 Nb (4 at 2.95 and 1 at 3.10 Å)", "S": "3 Nb (1 at 2.42 and 2 at 2.43 Å)"}, "lowest_mixture_of_other_formulas": [{"formula": "Nb6Te3S5", "space_group": "P-6", "share_of_atoms": 0.56, "formation_energy_eV_per_atom": -1.031, "structure_is_from": "our own calculations"}, {"formula": "NbTe2", "space_group": "P6_3/mmc", "share_of_atoms": 0.3, "formation_energy_eV_per_atom": -0.546, "structure_is_by_analogy": true}, {"formula": "Nb3Te4", "space_group": "P6_3/m", "share_of_atoms": 0.14, "formation_energy_eV_per_atom": -0.559, "structure_is_from": "the Materials Project"}], "energy_above_that_mixture_meV_per_atom": 37}, "structure": {"cell": {"a": 6.863, "b": 3.588, "c": 9.593, "beta": 101.96}, "sites": [["Nb", "2e", 0.1094, 0.25, 0.1152], ["Nb", "2e", 0.3274, 0.25, 0.5056], ["Te", "2e", 0.5221, 0.25, 0.2807], ["Te", "2e", 0.9742, 0.25, 0.6608], ["S", "2e", 0.7577, 0.25, 0.0083]], "relaxed_in": "r²SCAN", "before_relaxation": {"source": "a calculated one, made by putting other elements into a structure from the Materials Project or the Crystallography Open Database and relaxing it with the learned potential PET-OMat", "space_group": "P2_1/m", "cell": {"a": 6.924, "b": 3.602, "c": 9.558, "beta": 101.74}, "sites": [["Nb", "2e", 0.1112, 0.25, 0.1153], ["Nb", "2e", 0.327, 0.25, 0.5082], ["Te", "2e", 0.5185, 0.25, 0.279], ["Te", "2e", 0.9709, 0.25, 0.6566], ["S", "2e", 0.7595, 0.25, 0.0141]]}}, "notes_on_the_results": {"notes": ["Through its 3 Te and 3 S, Nb1 shares a face with 1 Nb, edges with 4 Nb, and corners with 6 Nb (Nb–Te–Nb 123 to 130°). Through its 6 Te, Nb2 shares a face with 1 Nb, edges with 6 Nb, and corners with 6 Nb (Nb–Te–Nb 123 to 130°).", "The NbTe₂ in the mixture lies 8 meV per atom below a measured form, which is in space group C2/m (COD 2310357).", "No lower state came from starting with parallel or opposed spins."]}, "run_times": {"relaxation_and_ground_state": ["The learned potential PET-MAD, first guess at the structure, which DFT may not use (10 atoms): 10 s on 4 vCPUs (Intel Xeon).", "r²SCAN single point, 3 runs (10 atoms): from 10 s (144 k-points, light settings) to 15 s (48 k-points, spin-polarised) on 4 vCPUs (AMD EPYC), summing to 36 s.", "r²SCAN single point, 9 runs: from 7 s (10 atoms, 140 k-points, spin-polarised, light settings) to 14 s (20 atoms, 72 k-points, spin-polarised, light settings) on 16 vCPUs (AMD EPYC), summing to 1.7 min.", "r²SCAN relaxation (10 atoms, 168 k-points, 7 steps): 18 s on 16 vCPUs (AMD EPYC).", "r²SCAN single point with band energies (10 atoms, 192 k-points, bands at 288 k-points): 13 s on 16 vCPUs (AMD EPYC).", "r²SCAN single point with density of states (10 atoms, 80 k-points, 640-point k-mesh for the density of states): 10 s on 16 vCPUs (AMD EPYC).", "r²SCAN+SOC single point with density of states (10 atoms, 80 k-points, 640-point k-mesh for the density of states): 32 s on 16 vCPUs (AMD EPYC).", "Together these used 50 vCPU-minutes."]}}